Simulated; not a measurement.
{"material": "amorphous Ta₀.₆Hf₀.₄O₂.₃ on GaN", "family": "amorphous insulators on GaN and silicon carbide", "design": {"channel": "GaN", "host": "Ta", "guest": "Hf", "share": 0.4, "nitrogen": 0}, "what": "one cell of amorphous Ta₀.₆Hf₀.₄O₂.₃", "formula": "Hf12Ta18O69", "method": "Quenched from the melt with the learned potential PET-MAD, which also gave the vibrations, and relaxed with its cell in r²SCAN (our DFT code). The gap with vibrations is from one snapshot, so its difference from the gap at rest is noisy. A gap is at Γ. It passes over one filled level for every 20 anions, and up to as many empty ones that are spread over fewer than ten atoms. The optical permittivity is from r²SCAN in VASP.", "check_against_measurements": {"summary": "Barriers for holes were compared with 18 photoemission values from three groups, mostly of simple oxides on GaN. A change of insulator within one group's values was 0.63 eV off, against 1.03 eV for predicting no change, but among the metal oxides alone it was hardly better than predicting no change. Barriers for electrons failed the same check (1.6 eV off, no better than no change), and oxynitrides, the interface's own dipole and the other properties are unchecked.", "properties": {"barrier for holes": {"bar": "missed, with an error in a change of 0.63 eV, where 0.5 was allowed and predicting no change gives 1.03", "least_change_taken_as_resolved": "0.65 eV"}}, "failed": {"barrier for electrons": "an error in a change of 1.63 eV, against a bar of 0.50 and 1.60 for predicting no change"}}, "known_limit": "Against 12 measured cases on GaN and SiC, ten of this method's conduction edges were within about 0.8 eV, as often high as low. MgO's was about 3 eV too low, and that of an oxide of Al and Ti 1.5 eV too high. So a change in the barrier for electrons between insulators was no better than predicting none.", "caveats": ["By our own rule, a cell is partly crystallised if its cations' strongest Bragg peak is over half a perfect crystal's. Glassy ones have 0.15 to 0.4 of it, and some lie between.", "The hybrid's gaps of these glasses can miss those of real films by about 2 eV either way. Silica's is 9.9 eV against a measured 8.9 (Afanas'ev and Stesmans, 2000), and MgO's barriers on GaN are 2.3 eV for holes and 0.1 for electrons, against a measured 1.2 and 2.8 (Supardan and colleagues, 2019)."], "quench_ps": 13.8, "partly_crystallised": false, "density_g_cm3": 7.697, "optical_permittivity_zz": 4.103, "gap_ev": {"r2scan": 4.119, "hse06": 5.195, "dielectric_dependent_pbe0": 5.906, "dielectric_dependent_pbe0_with_vibrations": 5.426}, "cations": {"Hf": {"anions_around": 5.917, "median_bond_angstrom": 2.072}, "Ta": {"anions_around": 5.833, "median_bond_angstrom": 1.986}}, "largest_force_left_ev_angstrom": 0.058, "structure_from_learned_potential": {"lattice_angstrom": [[11.186, 0.0, 0.0], [0.0, 11.186, 0.0], [0.0, 0.0, 11.186]], "sites_fractional": [["O", 0.295, 0.2861, 0.8573], ["Hf", 0.9422, 0.8332, 0.4873], ["Ta", 0.4016, 0.2602, 0.236], ["Hf", 0.9475, 0.2071, 0.9935], ["O", 0.3225, 0.0757, 0.5971], ["O", 0.577, 0.0483, 0.4419], ["O", 0.8873, 0.1766, 0.5509], ["Hf", 0.05, 0.1204, 0.5179], ["Hf", 0.0057, 0.5146, 0.523], ["O", 0.1827, 0.4632, 0.4871], ["O", 0.6476, 0.9315, 0.2446], ["O", 0.3722, 0.4439, 0.2386], ["Ta", 0.2116, 0.3768, 0.9881], ["Ta", 0.1255, 0.9723, 0.9583], ["O", 0.8745, 0.6348, 0.2371], ["O", 0.5637, 0.2064, 0.8627], ["O", 0.9795, 0.3236, 0.1422], ["O", 0.5238, 0.8564, 0.0438], ["Ta", 0.9659, 0.4985, 0.1603], ["O", 0.2185, 0.2945, 0.3214], ["Ta", 0.6795, 0.908, 0.0876], ["Hf", 0.1739, 0.7108, 0.9965], ["O", 0.4481, 0.2678, 0.3951], ["O", 0.9257, 0.6596, 0.4789], ["O", 0.7408, 0.6368, 0.8432], ["O", 0.7458, 0.7387, 0.0754], ["O", 0.3502, 0.4791, 0.7309], ["O", 0.6134, 0.4236, 0.9592], ["O", 0.5954, 0.4336, 0.7155], ["Ta", 0.6938, 0.5812, 0.9896], ["O", 0.9764, 0.0595, 0.8887], ["O", 0.1438, 0.0391, 0.3912], ["Ta", 0.6894, 0.7381, 0.7021], ["O", 0.0125, 0.6451, 0.0692], ["O", 0.0721, 0.3131, 0.9241], ["O", 0.6611, 0.0563, 0.9946], ["O", 0.6146, 0.835, 0.5779], ["Ta", 0.4414, 0.8016, 0.9037], ["O", 0.2722, 0.8832, 0.976], ["O", 0.0482, 0.8456, 0.8686], ["O", 0.6453, 0.2599, 0.5599], ["O", 0.6075, 0.5574, 0.1682], ["Ta", 0.6261, 0.0407, 0.8136], ["O", 0.2728, 0.6332, 0.3448], ["O", 0.4267, 0.8422, 0.4099], ["O", 0.1748, 0.5445, 0.9018], ["Hf", 0.9053, 0.9371, 0.7694], ["O", 0.2644, 0.2677, 0.1028], ["O", 0.7501, 0.179, 0.3725], ["Hf", 0.4696, 0.1645, 0.5362], ["O", 0.5245, 0.6475, 0.9709], ["O", 0.8026, 0.1872, 0.1279], ["Ta", 0.7381, 0.1039, 0.5403], ["O", 0.0846, 0.8469, 0.0979], ["O", 0.8296, 0.4968, 0.0486], ["O", 0.0841, 0.5736, 0.672], ["O", 0.1502, 0.4762, 0.1366], ["O", 0.7012, 0.6066, 0.6074], ["O", 0.338, 0.1044, 0.2418], ["Ta", 0.2092, 0.4645, 0.3235], ["O", 0.1293, 0.8091, 0.4701], ["O", 0.2923, 0.7217, 0.8403], ["O", 0.7249, 0.8897, 0.8363], ["O", 0.5291, 0.7444, 0.7725], ["O", 0.6701, 0.7337, 0.3653], ["Ta", 0.2377, 0.5922, 0.7379], ["Ta", 0.6911, 0.4286, 0.5782], ["Ta", 0.9276, 0.7901, 0.1529], ["O", 0.541, 0.2596, 0.1467], ["O", 0.481, 0.9568, 0.8382], ["Hf", 0.4357, 0.5543, 0.1047], ["O", 0.9989, 0.1989, 0.3438], ["O", 0.0018, 0.971, 0.6116], ["Hf", 0.7128, 0.5758, 0.3068], ["O", 0.5808, 0.0712, 0.6542], ["Hf", 0.6644, 0.2497, 0.0095], ["O", 0.7839, 0.0667, 0.7183], ["Hf", 0.4712, 0.3704, 0.8227], ["O", 0.0362, 0.4944, 0.3272], ["O", 0.3814, 0.4444, 0.9789], ["Ta", 0.2644, 0.1734, 0.7236], ["O", 0.4154, 0.2605, 0.6795], ["O", 0.133, 0.2257, 0.6373], ["O", 0.6332, 0.4727, 0.4284], ["O", 0.2099, 0.0599, 0.8356], ["O", 0.9412, 0.8488, 0.3057], ["O", 0.8097, 0.2627, 0.9088], ["Ta", 0.283, 0.756, 0.4543], ["O", 0.8515, 0.7995, 0.6603], ["O", 0.3137, 0.6778, 0.0944], ["O", 0.8606, 0.4214, 0.5691], ["Ta", 0.5968, 0.8782, 0.4162], ["Ta", 0.8542, 0.2538, 0.2744], ["Hf", 0.1612, 0.137, 0.2483], ["O", 0.8231, 0.42, 0.2792], ["O", 0.3053, 0.6867, 0.6008], ["O", 0.8556, 0.9281, 0.0859], ["O", 0.0872, 0.0877, 0.087], ["O", 0.787, 0.9507, 0.4738]]}, "structure_after_r2scan": {"lattice_angstrom": [[11.027, 0.085, 0.102], [0.085, 11.353, 0.01], [0.102, 0.01, 11.207]], "sites_fractional": [["O", 0.2947, 0.2888, 0.8586], ["Hf", 0.9461, 0.8338, 0.4867], ["Ta", 0.4013, 0.2614, 0.2368], ["Hf", 0.9504, 0.2085, 0.9927], ["O", 0.3153, 0.0827, 0.5958], ["O", 0.5744, 0.0468, 0.4442], ["O", 0.8868, 0.1732, 0.5528], ["Hf", 0.0532, 0.1208, 0.5206], ["Hf", 0.0068, 0.5147, 0.5267], ["O", 0.1872, 0.4634, 0.4888], ["O", 0.6459, 0.9291, 0.244], ["O", 0.3728, 0.4428, 0.2363], ["Ta", 0.2103, 0.3806, 0.9885], ["Ta", 0.1229, 0.972, 0.9586], ["O", 0.8723, 0.6316, 0.2406], ["O", 0.5629, 0.2054, 0.8633], ["O", 0.9819, 0.3231, 0.1445], ["O", 0.5233, 0.8542, 0.0412], ["Ta", 0.9656, 0.4977, 0.1633], ["O", 0.2179, 0.2966, 0.3205], ["Ta", 0.6788, 0.9067, 0.0866], ["Hf", 0.1697, 0.7121, 0.9899], ["O", 0.448, 0.2684, 0.3951], ["O", 0.9354, 0.6622, 0.4831], ["O", 0.745, 0.6378, 0.8454], ["O", 0.747, 0.7381, 0.0767], ["O", 0.3535, 0.4784, 0.7301], ["O", 0.6173, 0.4228, 0.9597], ["O", 0.5993, 0.4309, 0.718], ["Ta", 0.694, 0.5782, 0.9891], ["O", 0.9749, 0.0588, 0.8895], ["O", 0.1437, 0.0425, 0.3871], ["Ta", 0.6931, 0.7353, 0.7022], ["O", 0.0127, 0.6449, 0.0727], ["O", 0.0714, 0.317, 0.9238], ["O", 0.6591, 0.055, 0.9939], ["O", 0.6176, 0.8336, 0.5799], ["Ta", 0.4391, 0.802, 0.9045], ["O", 0.2729, 0.8821, 0.9701], ["O", 0.0493, 0.8468, 0.8657], ["O", 0.6453, 0.2609, 0.5566], ["O", 0.6044, 0.5602, 0.1685], ["Ta", 0.6251, 0.039, 0.8144], ["O", 0.2745, 0.6314, 0.3411], ["O", 0.4304, 0.84, 0.4108], ["O", 0.1745, 0.5449, 0.9016], ["Hf", 0.9066, 0.9358, 0.7693], ["O", 0.2639, 0.2712, 0.1016], ["O", 0.7515, 0.1765, 0.3728], ["Hf", 0.4665, 0.1655, 0.5359], ["O", 0.5247, 0.6459, 0.9708], ["O", 0.8045, 0.1881, 0.1259], ["Ta", 0.7365, 0.1032, 0.541], ["O", 0.0813, 0.8464, 0.0932], ["O", 0.8335, 0.497, 0.0498], ["O", 0.0828, 0.5706, 0.6759], ["O", 0.1499, 0.4768, 0.1374], ["O", 0.7039, 0.6041, 0.6106], ["O", 0.3389, 0.1084, 0.2387], ["Ta", 0.21, 0.4651, 0.325], ["O", 0.1341, 0.8145, 0.4657], ["O", 0.2917, 0.7201, 0.8355], ["O", 0.7264, 0.8902, 0.8385], ["O", 0.5316, 0.7434, 0.7742], ["O", 0.672, 0.7332, 0.3666], ["Ta", 0.2392, 0.5915, 0.7358], ["Ta", 0.6897, 0.4268, 0.5763], ["Ta", 0.9236, 0.7858, 0.1536], ["O", 0.5441, 0.263, 0.1472], ["O", 0.4797, 0.9545, 0.8377], ["Hf", 0.4316, 0.5555, 0.1036], ["O", 0.9978, 0.2042, 0.3467], ["O", 0.0047, 0.9711, 0.6102], ["Hf", 0.7072, 0.575, 0.3076], ["O", 0.5795, 0.0748, 0.6554], ["Hf", 0.6651, 0.2472, 0.0072], ["O", 0.7831, 0.0638, 0.7181], ["Hf", 0.4713, 0.3681, 0.8234], ["O", 0.0346, 0.4914, 0.3313], ["O", 0.382, 0.4456, 0.9782], ["Ta", 0.2602, 0.1779, 0.7271], ["O", 0.4139, 0.2608, 0.68], ["O", 0.1253, 0.2283, 0.6437], ["O", 0.6252, 0.478, 0.4328], ["O", 0.2108, 0.0639, 0.8396], ["O", 0.9384, 0.8434, 0.3055], ["O", 0.8123, 0.2614, 0.9062], ["Ta", 0.287, 0.7527, 0.4506], ["O", 0.8552, 0.8006, 0.6605], ["O", 0.3095, 0.6793, 0.0883], ["O", 0.8609, 0.419, 0.5642], ["Ta", 0.6013, 0.8784, 0.4195], ["Ta", 0.8527, 0.2548, 0.2733], ["Hf", 0.1591, 0.1424, 0.2464], ["O", 0.818, 0.4191, 0.2802], ["O", 0.3049, 0.6828, 0.5966], ["O", 0.8553, 0.9248, 0.0848], ["O", 0.0874, 0.0873, 0.0868], ["O", 0.7864, 0.9507, 0.4736]]}, "run_times": ["r²SCAN and HSE06 on the channel's crystal in our DFT code (4 atoms): 11 s on 16 vCPUs (Intel Xeon).", "melt, quench and vibrations of the glass with PET-MAD, 6 runs (99 atoms): 2,014 to 2,420 s each on 4 vCPUs (AMD EPYC).", "r²SCAN relaxation of the glass in our DFT code, 6 runs (99 atoms): 110 to 450 s each on 16 vCPUs (AMD EPYC, Intel Xeon).", "levels of the glass in our DFT code, once with HSE06 and twice with dielectric-dependent PBE0, 6 runs (99 atoms): 310 to 580 s each on 16 vCPUs (AMD EPYC, Intel Xeon).", "melt and quench of the insulator on the channel with PET-MAD, 10 runs (276 atoms): 1,112 to 1,823 s each on 16 vCPUs (AMD EPYC, Intel Xeon).", "r²SCAN relaxation of the stack in our DFT code, 10 runs (366 atoms): 374 to 1,353 s each on 16 vCPUs (AMD EPYC, Intel Xeon)."]}